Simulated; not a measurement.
{"formula": "SbSe", "space_group": "C2/m", "property": "relaxed structure and formation energy", "method": {"name": "r²SCAN+rVV10", "program": "dft", "known_error": "On crystals of molecules or chains in our tests, it missed measured formation enthalpies by 0.07 eV per atom and volumes by 3% on average. Its competing phases and elements may have used any of our builds. Put on one zero, their energies agreed within 0.13 meV per atom in nine of ten, but about one magnetic run in fifty ended in another state."}, "notes": ["DFT took every step of the relaxation. No distortion of lower symmetry was looked for, except any that an order of spins or orbitals brings, so the crystal may be unstable against one.", "The values with spin–orbit coupling rest on a further run, with no atom moved. All the others leave it out.", "The hull is built from a list of measured and predicted phases of these elements, in the same method. Most of those were relaxed by a learned potential and then loosely by DFT, which in a few left the potential's cell as it was.", "The states at the Fermi level are averaged over about 0.1 eV.", "The formation energy is relative to rhombohedral Sb and trigonal Se."], "values": {"formation_energy_eV_per_atom": -0.151, "energy_above_hull_meV_per_atom": 90, "cohesive_energy_eV_per_atom": 2.9, "band_gap_eV": 0.0, "states_at_fermi_level_per_eV_per_atom": 0.07, "unenhanced_sommerfeld_coefficient_mJ_per_K2_per_mol_of_atoms": 0.18, "density_g_per_cm3": 5.64, "volume_Å3_per_atom": 29.54, "magnetic_order": "none", "formation_energy_with_spin_orbit_eV_per_atom": -0.149, "band_gap_with_spin_orbit_eV": 0.0, "states_at_fermi_level_with_spin_orbit_per_eV_per_atom": 0.07, "dimensions_of_bonding": 1, "is_polar": false, "nearest_neighbours_Å": {"Sb–Se": 2.65}, "neighbours": {"Sb": "4 Se (2 at 2.65 and 2 at 3.26 Å) and 1 Sb at 2.92 Å [SbSe₄, all to one side, with angles of 74, 91, 96 and 156°; 1 more Se at 3.68 Å]", "Se": "4 Sb (2 at 2.65 and 2 at 3.26 Å, the nearest two 96° apart)"}, "lowest_mixture_of_other_formulas": [{"formula": "Sb2Se3", "space_group": "Pnma", "share_of_atoms": 0.833, "formation_energy_eV_per_atom": -0.289, "structure_is_from": "the Materials Project"}, {"formula": "Sb", "share_of_atoms": 0.167}], "energy_above_that_mixture_meV_per_atom": 90}, "structure": {"cell": {"a": 14.221, "b": 3.942, "c": 4.248, "beta": 97.05}, "sites": [["Sb", "4i", 0.1016, 0, 0.1062], ["Se", "4i", 0.3615, 0, 0.2785]], "relaxed_in": "r²SCAN+rVV10", "before_relaxation": {"source": "a calculated one from the Alexandria database", "space_group": "C2/m", "cell": {"a": 14.886, "b": 3.977, "c": 4.184, "beta": 99.35}, "sites": [["Sb", "4i", 0.1002, 0, 0.102], ["Se", "4i", 0.3634, 0, 0.2954]]}}, "notes_on_the_results": {"notes": ["Through its 4 Se, Sb shares edges with 4 Sb, and corners with 4 Sb (Sb–Se–Sb 156°).", "The strongest bonds, judged by their lengths, form chains, and the shortest contact between those is Sb–Se at 3.26 Å.", "Another structure of this formula, one built by analogy with a form of BiSe, in space group P-3m1, whose strongest bonds, judged by their lengths, form layers, lies 68 meV per atom below the crystal. That structure has a formation energy of −0.219 eV per atom and 27.9 Å³ per atom, and is listed with 12 atoms in its primitive cell. On its own mesh of k-points, that structure's gap is 0.1 eV in r²SCAN+rVV10 (a full calculation, which looks between those k-points, may find it up to 1 eV narrower, or closed).", "No moments survive from a start with parallel spins.", "It has no gap, as the valence and conduction bands overlap, by at least 0.22 eV.", "With spin–orbit coupling it has no gap, as the valence and conduction bands overlap by at least 0.18 eV. Without it there is none, as they overlap by at least 0.22 eV. The two overlaps come from different k-points, so a change in them needn't all be the coupling's."]}, "run_times": {"relaxation_and_ground_state": ["The learned potential PET-MAD, first guess at the structure, which DFT may not use (4 atoms): 15 s on 4 vCPUs (AMD EPYC).", "r²SCAN+rVV10 single point, 6 runs (4 atoms): from 8 s (288 k-points, light settings) to 13 s (280 k-points, spin-polarised, light settings) on 4 vCPUs (AMD EPYC), summing to 64 s.", "r²SCAN+rVV10 relaxation, 4 runs (4 atoms): from 13 s (336 k-points, 9 steps) to 44 s (1,875 k-points, 11 steps) on 16 vCPUs (AMD EPYC), summing to 1.8 min.", "r²SCAN+rVV10 relaxation, 3 runs (4 atoms): from 12 s (100 k-points, 6 steps) to 23 s (160 k-points, 9 steps) on 4 vCPUs (AMD EPYC), summing to 49 s.", "r²SCAN+rVV10 single point with band energies, 2 runs (4 atoms, 405 k-points): 7 s (bands at 516 k-points) and 16 s (bands at 1,804 k-points) on 16 vCPUs (AMD EPYC).", "r²SCAN+rVV10 single point with band energies, 2 runs (4 atoms, 405 k-points): 12 s (bands at 65 k-points) and 12 s (bands at 45 k-points) on 4 vCPUs (AMD EPYC).", "r²SCAN+rVV10 single point with density of states (4 atoms, 1,500 k-points): 19 s on 16 vCPUs (AMD EPYC).", "r²SCAN+rVV10+SOC single point with density of states (4 atoms, 1,500 k-points): 30 s on 16 vCPUs (AMD EPYC).", "r²SCAN+rVV10+SOC single point with band energies (4 atoms, 1,500 k-points, bands at 12 k-points): 36 s on 16 vCPUs (AMD EPYC).", "Together these used 68 vCPU-minutes."]}}